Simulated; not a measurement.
{"defect": "Si in place of Ti", "place": "in the electrode's outer plane at interface 1", "stack": "amorphous HfO₂ between TiN(001) electrodes", "series": ["The electrode's outermost Ti site at interface 1, in a stack of amorphous HfO₂ between TiN(001) electrodes, by what takes it", "Si in place of Ti, in a stack of amorphous HfO₂ between TiN(001) electrodes, by its depth"], "model": "The clean cell has 289 atoms and an area of 116 Å², with sides of 10.8 and 10.8 Å. It repeats the electrode and the oxide with no vacuum, so it's a shorted capacitor with two interfaces, whose outer planes of metal are 18.8 Å apart. The electrode is 5 atomic planes of rock-salt TiN(001). It has r²SCAN's lattice. The oxide has its exact formula, with no further oxygen for the electrode. So thin a glass lies partly in layers along the electrodes. The learned potential PET-MAD melted the oxide and cooled it over 19 ps to its bulk's density, with springs that kept the electrode whole and the layers from mixing. r²SCAN took the lowest of 3 such stacks, tried 14 local disturbances on it (none of the last round lowered it by over 0.06 eV), and relaxed its atoms and period. It is one model, and a real interface has many structures. A barrier comes from a straight line through the oxide's inner potentials, extended towards the metal, though in a glass they can bend. ", "method": "Plane-wave PAW DFT, with waves that fade out about a cutoff of 510 eV and end at 561, a shifted 2×2×1 k-mesh and 0.2 eV of Gaussian smearing, extrapolated to none. The meta-GGA r²SCAN relaxed all the atoms. The screened hybrid HSE06, the meta-GGA LAK and the GGA PBEsol are single points on its structures. Each functional's last run had a search for lower electronic states, and a free spin unless a note says otherwise. A hybrid gives the oxide the widest gap of these, and is the least suited to the metal. The learned potential PET-MAD relaxed 15 starts at this site. r²SCAN relaxed 3 of the resulting forms. Before r²SCAN's lowest form was chosen, another learned potential relaxed 64 distortions of the best so far, which gave no new form to try. The lattice is the clean stack's. Every formation energy includes r²SCAN's step to a 4×4×1 mesh, which is +0.03 eV. The oxide's band edges are its bulk's in the same functional, lined up by the potential at its inner atoms. A glass's lie in the tails of its bands. The cell is neutral, so any charge on the defect comes from the electrodes, whose Fermi level sets it. Every value is for this cell's 8.6 × 10¹³ defects per cm², with no correction to a lone defect. Inside the oxide that density favours smaller charges, lowers a positive defect's levels and raises a negative one's. No value has vibrations or temperature.", "known_errors": "Against 10 measured barriers for electrons, in stacks with stoichiometric interfaces, HSE06 was 1.34 eV off on average (42% of their size), mostly too low. That failed our check, as it did no better between like cases than predicting no change. Against 8 measured barriers for electrons, in stacks with oxidised interfaces, HSE06 was 0.80 eV off on average (25% of their size), mostly too low. That failed our check, as it did no better between like cases than predicting no change. A defect's shift of the barrier had the measured sign in 9 of 9 cases in HSE06, as a median over sites, though 7 of those medians were under 0.1 eV. No formation energy or size of a shift was checked. Where this model's barriers differ from a real gate's, a defect inside the oxide can take another charge there, and its energy differs by about its charge times that. In r²SCAN, doubling the cell's area (at one k-point) lowered the formation energies of charged defects inside the oxide by 0.07 to 0.21 eV in HfO₂ (four cases, averaging 3.5% of their mean size) and by 0.4 to 0.5 eV in SiO₂ (three, 23%). It moved two in amorphous Al₂O₃ by −0.1 and +0.7 eV, the second of which had rebuilt the small cell's glass, and two at an interface by up to 0.06 eV. A harder search, from other random starts, agreed within 0.02 eV in 22 of 23 sampled cases, and lowered one O vacancy in a glass by 1.4 eV (23%). Both used only PET-MAD. Further starts from another learned potential lowered 5 of 50 cases by over 0.1 eV, by a median of 0.4 eV (19%) and up to 4.8, and the method says whether this case had those. No search annealed, so a lower form can still be missed, above all in a glass.", "conventions": "A formation energy exchanges atoms with Si and hcp Ti. A solid element has its r²SCAN structure and no spin, and a hybrid's energy for a metal is a doubtful zero. Edges and peaks count from the Fermi level, and the near atoms' places from the defect, with z rising through the oxide from interface 1 to 2. The barrier runs from the Fermi level to the oxide's conduction edge. The bands' shift fades towards a far electrode because the two are shorted. The barrier's shift follows that of the bands back to the nearer interface, and a positive one raises the electrode's effective work function.", "the_site_in_the_clean_stack_in_r²SCAN": [{"atom": "Ti126", "bonds_angstrom": ["N 2.07", "N 2.10", "O 2.11", "N 2.12", "N 2.13", "N 2.16"], "bader_charge": 1.94}], "formation_energy_eV": {"HSE06": 3.72, "LAK": 3.93, "r²SCAN": 3.81, "PBEsol": 3.5}, "electron_barrier_of_the_clean_interface_eV": {"HSE06": 1.32, "LAK": 1.04, "r²SCAN": 1.04, "PBEsol": 0.93}, "shift_of_that_barrier_eV": {"HSE06": -0.09, "LAK": -0.09, "r²SCAN": -0.08, "PBEsol": -0.07}, "agreement_of_the_functionals": {"formation_energy": "the same sign in all, with a spread of 0.43 eV, or 11% of its mean size", "shift_of_the_barrier": "the same sign in all, with a spread of 0.02 eV, or 24% of its mean size"}, "relaxed_structure": {"r²SCAN": {"bonds_angstrom": {"Si290": {"O184": 1.7, "N106": 1.77, "N122": 1.84, "N115": 1.87}}, "largest_move_of_a_host_atom_angstrom": {"within 5 Å": 0.33, "beyond": 0.03}, "near_atoms_angstrom": {"Si290": [0.0, 0.0, 0.0], "O184": [0.35, 0.22, 1.65], "N106": [-1.69, -0.36, -0.4], "N122": [0.64, -1.69, -0.39], "N115": [-0.04, 1.82, -0.44], "N114": [2.44, 0.52, -0.34], "N92": [0.32, 0.05, -2.61], "Ti109": [-2.14, 1.72, -0.46], "Ti116": [-1.41, -2.45, -0.35], "Ti86": [-1.72, -0.37, -2.53], "Hf266": [2.58, 0.52, 1.83], "Ti125": [2.83, -1.49, -0.46], "Ti102": [0.7, -1.96, -2.47], "O257": [-2.19, 1.65, 1.75], "Ti119": [2.02, 2.5, -0.57], "Ti97": [-0.11, 2.07, -2.53], "O216": [-1.66, -2.55, 1.66]}}}, "electrons": {"HSE06": {"oxide_edges_nearest_the_defect_in_the_clean_stack_eV": {"valence": -4.24, "conduction": 1.32}, "bader_charges": {"Si290": 3.08, "O184": -1.54, "N106": -2.0, "N122": -1.97, "N115": -1.95}, "their_changes_from_the_clean_stack": {"O184": -0.18, "N106": -0.26, "N122": -0.21, "N115": -0.19}, "spin_on_the_near_atoms_muB": 0.0, "shift_of_the_oxide's_bands_eV_by_distance_from_that_interface": {"4 Å": -0.07, "7 Å": -0.07, "9 Å": -0.05, "12 Å": -0.04, "14 Å": -0.02}}, "LAK": {"oxide_edges_nearest_the_defect_in_the_clean_stack_eV": {"valence": -3.55, "conduction": 1.04}, "bader_charges": {"Si290": 3.14, "O184": -1.55, "N106": -2.03, "N122": -1.99, "N115": -1.98}, "their_changes_from_the_clean_stack": {"O184": -0.18, "N106": -0.27, "N122": -0.21, "N115": -0.19}, "spin_on_the_near_atoms_muB": 0.0, "shift_of_the_oxide's_bands_eV_by_distance_from_that_interface": {"4 Å": -0.07, "7 Å": -0.06, "9 Å": -0.05, "12 Å": -0.03, "14 Å": -0.02}}, "r²SCAN": {"oxide_edges_nearest_the_defect_in_the_clean_stack_eV": {"valence": -3.4, "conduction": 1.04}, "bader_charges": {"Si290": 3.09, "O184": -1.53, "N106": -1.97, "N122": -1.94, "N115": -1.92}, "their_changes_from_the_clean_stack": {"O184": -0.19, "N106": -0.28, "N122": -0.22, "N115": -0.2}, "spin_on_the_near_atoms_muB": 0.0, "shift_of_the_oxide's_bands_eV_by_distance_from_that_interface": {"4 Å": -0.07, "7 Å": -0.06, "9 Å": -0.04, "12 Å": -0.03, "14 Å": -0.02}}, "PBEsol": {"oxide_edges_nearest_the_defect_in_the_clean_stack_eV": {"valence": -2.97, "conduction": 0.93}, "bader_charges": {"Si290": 2.96, "O184": -1.48, "N106": -1.88, "N122": -1.83, "N115": -1.82}, "their_changes_from_the_clean_stack": {"O184": -0.2, "N106": -0.28, "N122": -0.22, "N115": -0.2}, "spin_on_the_near_atoms_muB": 0.0, "shift_of_the_oxide's_bands_eV_by_distance_from_that_interface": {"4 Å": -0.06, "7 Å": -0.05, "9 Å": -0.04, "12 Å": -0.03, "14 Å": -0.02}}}, "run_times": ["search of the defect's forms with the learned potential PET-MAD (289 atoms): 228 s on 16 vCPUs (AMD EPYC).", "relaxation with r²SCAN, 4 runs (289 atoms): 139 to 1,319 s each on 16 vCPUs (AMD EPYC, AMD EPYC 9755, AMD EPYC 9R45, Intel Xeon Platinum 8375C).", "single point with r²SCAN, 4 runs (289 atoms): 343 to 1,005 s each on 32 vCPUs (AMD EPYC, AMD EPYC 9755).", "relaxations with a learned potential, and not DFT (289 atoms): 18 s on one shared H100.", "single point with HSE06 (289 atoms): 304 s on one H200.", "run in the DFT code that needed a larger machine (289 atoms): 2,908 s on 60 vCPUs (Intel Xeon).", "single point with HSE06 (289 atoms): 375 s on one H100.", "single point with LAK, 2 runs (289 atoms): 721 to 2,008 s each on 32 vCPUs (AMD EPYC, AMD EPYC 9755).", "single point with PBEsol, 2 runs (289 atoms): 436 to 1,632 s each on 32 vCPUs (AMD EPYC, AMD EPYC 9755)."]}